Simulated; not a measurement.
{"formula": "Au6ZnGa2", "space_group": "C2/m", "property": "plasma frequency and Fermi velocity", "method": {"name": "r²SCAN", "program": "The DFT code and BoltzTraP2 26.3.1", "known_error": "In our tests on 28 metals, its plasma frequencies missed the measured ones by 13% in the median and were mostly too high, most of all in the magnets Fe and FeSn, at 1.7 and 2.6 times the measured."}, "notes": ["BoltzTraP2 interpolated the bands from 2659 irreducible k-points. The sums over the Fermi surface are at 300 K, without spin–orbit coupling. The plasma frequency is Drude's, unscreened. All electrons are taken to have one mean free path λ, which isn't calculated. Correlations that make electrons heavier are left out."], "values": {"plasma_frequency_eV": 6.35, "rms_fermi_velocity_1e5_m_per_s": 9.95, "resistivity_times_mean_free_path_1e-16_ohm_m2": 12.6, "lowest_plasma_frequency_eV": 5.52, "highest_plasma_frequency_eV": 7.4, "resistivity_times_mean_free_path_along_best_axis_1e-16_ohm_m2": 9.61, "resistivity_times_mean_free_path_along_worst_axis_1e-16_ohm_m2": 15.9}, "structure": {"cell": {"a": 11.65, "b": 4.609, "c": 7.49, "beta": 127.45}, "sites": [["Au", "4i", 0.1665, 0, 0.8498], ["Au", "4i", 0.2973, 0, 0.3346], ["Au", "4i", 0.4899, 0, 0.178], ["Zn", "2a", 0, 0, 0], ["Ga", "4i", 0.1269, 0, 0.4565]], "relaxed_in": "r²SCAN", "starting_structure": "a calculated one from the Alexandria database"}, "ground_state": {"method": "r²SCAN", "program": "dft", "energy_above_hull_meV_per_atom": 58, "magnetic_order": "none"}, "notes_on_the_results": {"notes": ["The plasma frequency is 7.40 eV along b, 5.98 normal to the bc plane and 5.52 along c, with a root mean square of 6.35. On their own k-mesh, these sums have 0.28 states per eV and atom at the Fermi level.", "The resistivity times λ is 9.61 × 10⁻¹⁶ Ω m² along b, 14.2 at 2° from the normal to the bc plane and 15.9 at 2° from c, with a harmonic mean of 12.6."]}, "run_times": {"this_property": ["r²SCAN single point with band energies, 9 runs (9 atoms, 288 k-points): from 11 s (bands at 137 k-points) to 33 s (bands at 320 k-points) on 16 vCPUs (AMD EPYC), summing to 3.2 min.", "BoltzTraP2, band interpolation and Boltzmann transport, 4 runs (9 atoms, 6 bands): from 12 s (946 irreducible k-points) to 39 s (2,659 irreducible k-points) on 4 vCPUs (Intel Xeon), summing to 78 s.", "Together these used 56 vCPU-minutes."]}}